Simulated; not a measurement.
{"formula": "C12H11CuIN3S2", "space_group": "P-1", "property": "spin–orbit splittings at the band edges", "method": {"name": "r²SCAN with spin–orbit coupling", "program": "dft", "known_error": "In our tests on 11 semiconductors with no atom heavier than tellurium, r²SCAN's split-off energies were typically 5% under the measured ones (in Carrier and Wei, arXiv:cond-mat/0403409), while its gaps are usually too narrow, and its spin splittings have had only one test against measurement (Sakano et al., arXiv:1205.3005)."}, "notes": ["The bands, and so the gap, were made self-consistent with spin–orbit coupling, with no atom moved.", "The crystal has an inversion, which with time reversal keeps every level twofold, so no band's spins are split.", "Coordinates of k are in the reciprocal axes of the conventional cell.", "The remaining notes are on the crystal's structure and ground state.", "r²SCAN binds monovalent Cu in halides too weakly against divalent Cu and the metal, by 0.3 to 0.5 eV for each Cu atom in our tests against measurement. So it makes the real CuCl, CuBr and CuI unstable, and halides with less Cu too stable.", "r²SCAN+rVV10 puts Cu's and Ag's filled d levels too high, so such a compound's gap is typically 0.6 to 1.1 eV too narrow, and can close."], "structure": {"cell": {"a": 8.606, "b": 8.742, "c": 10.524, "alpha": 94.1, "beta": 97.37, "gamma": 106.29}, "sites": [["Cu", "2i", 0.0424, 0.4697, 0.1122], ["C", "2i", 0.0953, 0.8436, 0.7954], ["C", "2i", 0.1129, 0.6286, 0.6655], ["C", "2i", 0.1405, 0.9468, 0.7041], ["C", "2i", 0.157, 0.7221, 0.568], ["C", "2i", 0.1696, 0.8854, 0.587], ["C", "2i", 0.3232, 0.7287, 0.2587], ["C", "2i", 0.3542, 0.4767, 0.2617], ["C", "2i", 0.4342, 0.3007, 0.6214], ["C", "2i", 0.4404, 0.7624, 0.9801], ["C", "2i", 0.4725, 0.7978, 0.3366], ["C", "2i", 0.5031, 0.1801, 0.136], ["C", "2i", 0.4949, 0.4654, 0.6603], ["N", "2i", 0.0798, 0.686, 0.7777], ["N", "2i", 0.2629, 0.5709, 0.221], ["N", "2i", 0.4568, 0.1346, 0.2286], ["H", "2i", 0.0681, 0.8876, 0.8866], ["H", "2i", 0.1024, 0.5014, 0.6549], ["H", "2i", 0.1488, 0.0723, 0.7241], ["H", "2i", 0.1807, 0.6684, 0.4791], ["H", "2i", 0.2476, 0.8025, 0.2241], ["H", "2i", 0.3034, 0.3494, 0.2305], ["H", "2i", 0.3451, 0.647, 0.9569], ["H", "2i", 0.4282, 0.5486, 0.6309], ["H", "2i", 0.3887, 0.8479, 0.0272], ["H", "2i", 0.457, 0.2523, 0.9541], ["H", "2i", 0.4873, 0.0737, 0.6378], ["S", "2i", 0.2225, -0.0001, 0.4591], ["S", "2i", 0.2392, 0.2287, 0.5253], ["I", "2i", 0.1047, 0.3075, 0.9143]], "relaxed_in": "r²SCAN+rVV10", "starting_structure": "a measured one from the Crystallography Open Database"}, "values": {"r²SCAN_gap_without_the_coupling_eV": 1.55, "r²SCAN_gap_with_the_coupling_eV": 1.54, "valence_top_at": "near k = (0.08, 0.5, −0.42)", "conduction_bottom_at": "zone-boundary point k = (−0.5, 0.5, 0.5)", "valence_spin_splitting_meV": 0, "valence_spin_splitting_coefficient_α_eV_Å": 0, "conduction_spin_splitting_meV": 0, "conduction_spin_splitting_coefficient_α_eV_Å": 0}, "ground_state": {"method": "r²SCAN+rVV10", "program": "dft", "energy_above_hull_meV_per_atom": 252, "magnetic_order": "none"}, "notes_on_the_results": {"notes": ["Without the coupling, neither edge is a threefold level that lies clear of the other bands, so no split-off energy is given.", "The remaining notes are on the crystal's structure and ground state.", "Its volume ends 5% smaller than in the measured structure from which it began. The calculation leaves out thermal and zero-point expansion."]}, "run_times": {"this_property": ["r²SCAN single point, 2 runs (60 atoms): 12 s (18 k-points) and 28 s (64 k-points) on 16 vCPUs (AMD EPYC).", "r²SCAN single point with band energies, 2 runs (60 atoms, 18 k-points): 28 s (bands at 47 k-points) and 35 s (bands at 94 k-points) on 16 vCPUs (AMD EPYC).", "r²SCAN+SOC single point with band energies (60 atoms, 18 k-points, with a search for the band edges over many further k-points): 46 s on 16 vCPUs (AMD EPYC).", "Together these used 40 vCPU-minutes."]}}